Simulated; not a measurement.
{"formula": "InGeTe3", "space_group": "R-3", "property": "surface energy and band edges", "of": {"face": "(1 0 -1 7)", "termination": "Te, with Te (out of GeTe) at 0.96 Å, Ge (out of GeTe) at 1.58 Å, In at 1.74 Å, Te at 1.92 Å and Te at 2.76 Å beneath it as cut"}, "method": {"name": "r²SCAN+rVV10 on a slab, with HSE06 for the band edges that are marked so", "program": "dft", "known_error": "In our tests on ten faces, ionisation energies were on average 0.4 eV off in HSE06 and 0.8 in r²SCAN, and up to 1.1 and 1.7 too low (MgO), and seven faces' affinities 0.3 and 0.4 eV off on average, and up to 0.9 and 1.2; the surface energy is untested."}, "notes": ["Layers, chains or molecules can stay where the learned potential left them, with forces under the limit, so the outer atoms' moves are unsure.", "The cut isn't flat, but goes round some atoms.", "The cut breaks 3.5 In–Te (3.01 Å) bonds per nm², for the two new faces together.", "The slab is bare and stoichiometric. A learned potential (PET-OMat) chose its cut and starting positions, from which r²SCAN+rVV10 relaxed it, with its middle held. A reconstruction may have been missed.", "The remaining notes are on the crystal's structure and ground state.", "Without spin–orbit coupling, a narrow gap in r²SCAN+rVV10 of a compound of Sb, Te, Hg or Tl can be too wide as well as too narrow.", "With spin–orbit coupling a gap in r²SCAN+rVV10 is usually too narrow, so it needn't be nearer the real one than the gap without."], "structure": {"cell": {"a": 7.144, "c": 21.591}, "sites": [["In", "6c", 0, 0, 0.1664], ["Ge", "6c", 0, 0, 0.4442], ["Te", "18f", 0.0012, 0.348, 0.4119]], "relaxed_in": "r²SCAN+rVV10", "starting_structure": "a calculated one from the Open Quantum Materials Database", "slab": {"atoms": 60, "thickness_A": 16.6, "surface_cell": {"a": 7.14, "b": 16.52, "gamma": 102.5}}}, "values": {"surface_energy_J_per_m2": 0.27, "ionisation_energy_eV": 5.48, "electron_affinity_eV": 4.61, "ionisation_energy_hse06_eV": 5.65, "electron_affinity_hse06_eV": 4.51, "gap_at_face_eV": 0.87, "tensile_surface_stress_averaged_over_directions_N_per_m": 0.3, "outer_atoms_move_out_from_slab_middle_A": {"Te": -0.15}}, "ground_state": {"method": "r²SCAN+rVV10", "program": "dft", "energy_above_hull_meV_per_atom": 0, "magnetic_order": "none"}, "notes_on_the_results": {"notes": ["The values leave out spin–orbit coupling, which takes the crystal's gap from 0.87 to 0.71 eV, and can move both band edges."]}, "run_times": {"this_property": ["The learned potential PET-OMat, first guess at the structure, which DFT may not use (10 atoms): 10 s on 4 vCPUs (AMD EPYC).", "The learned potential PET-OMat, screening and relaxations of candidate slabs, 3 runs (at most 128 atoms): from 56 s (1 face) to 5.0 min (14 faces) on 16 vCPUs (AMD EPYC), summing to 7.2 min.", "r²SCAN+rVV10 relaxation in a fixed cell, 6 runs (cell with vacuum): from 15 s (30 atoms, 16 k-points, 2 steps) to 99 s (60 atoms, 8 k-points, 6 steps) on 16 vCPUs, summing to 5.6 min.", "r²SCAN+rVV10 single point, 4 runs: from 16 s (20 atoms, 9 k-points, cell with vacuum) to 22 s (20 atoms, 16 k-points, cell with vacuum) on 4 vCPUs (AMD EPYC), summing to 77 s.", "r²SCAN+rVV10 single point, 8 runs: from 12 s (10 atoms, 104 k-points) to 83 s (60 atoms, 8 k-points, cell with vacuum) on 16 vCPUs (AMD EPYC), summing to 4.1 min.", "r²SCAN+rVV10 single point with band energies, 3 runs (cell with vacuum): from 22 s (30 atoms, 16 k-points, bands at 8 k-points) to 2.5 min (60 atoms, 8 k-points, bands at 17 k-points) on 16 vCPUs (AMD EPYC), summing to 4.2 min.", "r²SCAN+rVV10 single point with band energies (10 atoms, 4×4×4 k-mesh, bands at 1 k-point): 9 s on 4 vCPUs (AMD EPYC).", "HSE06 single point with band energies (10 atoms, 4×4×4 k-mesh, bands at 3 k-points): 41 s on 16 vCPUs (AMD EPYC).", "HSE06 single point, 3 runs (cell with vacuum): from 45 s (20 atoms, 9 k-points) to 2.6 min (40 atoms, 3 k-points) on 16 vCPUs (AMD EPYC), summing to 5.4 min.", "Together these used 7.4 vCPU-hours.", "These runs were for 3 cuts of its faces together."]}}